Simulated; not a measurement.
{"formula": "CaH2", "space_group": "Pnma", "property": "point defect", "of": {"defect": "Na on Ca's site"}, "method": {"name": "DD-RSH-CAM supercell at one k-point, with the atoms held where r²SCAN left them after a search in PBEsol, and corrected for its size", "program": "VASP 6.6.1, with our DFT code for the band gap and the permittivities, and pydefect 0.10.1 for the correction", "known_error": "Four deep acceptors' levels were 0.4 to 1.2 eV deeper than measured."}, "notes": ["Charges from +1 to −1 were calculated, in a supercell of 72 atoms whose images lie 9.6 Å apart. There, at one mean-value k-point, away from Γ, VASP relaxed ten defect structures with PBEsol, and then, with r²SCAN, the best at each charge that the defect held. A relaxation stops, often at its first step in the second functional, once it is predicted to gain under 4 meV more in the first or 8 meV in the second, and that gain is counted. One that runs out of steps may have up to 50 meV left. The size correction (after Kumagai and Oba) uses a static permittivity of 10.5 to 11.1 by axis.", "This Na has no valence electron left to give once the defect's charge is −1, so at +1 the further holes are on the host's atoms. Only the nearest neighbours are listed, so longer bonds may be left out.", "The remaining notes are on the crystal's structure and ground state.", "The gap in r²SCAN is typically 20 to 30% too narrow, by our tests."], "caution": "The crystal's structure or ground state is in some doubt; see the notes after the results.", "structure": {"cell": {"a": 5.888, "b": 3.555, "c": 6.759}, "sites": [["Ca", "4c", 0.2392, 0.25, 0.1111], ["H", "4c", 0.3557, 0.25, 0.4278], ["H", "4c", 0.4737, 0.25, 0.8238]], "relaxed_in": "r²SCAN", "starting_structure": "a measured one from the Crystallography Open Database"}, "values": {"host_band_gap_eV": 5.02, "stable_charges": [1, -1], "transition_levels": [{"charges": "+1/-1", "above_valence_band_eV": 1.98, "below_conduction_band_eV": 3.05}]}, "ground_state": {"method": "r²SCAN", "program": "our DFT code", "energy_above_hull_meV_per_atom": 0, "magnetic_order": "none"}, "notes_on_the_results": {"notes": ["VASP then ran DD-RSH-CAM on three of the defect's structures and on the perfect cell, with the atoms held. Those are the states that were stable in r²SCAN or might become so, and the hybrid hasn't tested any other charge. The valence-band top is the perfect cell's highest level, moved by r²SCAN's step from its k-point to the true top, and the gap of 5.0 eV is DD-RSH-CAM's by our DFT code. DD-RSH-CAM's share of exact exchange falls from 100% at short range to 24% at long range, which is the inverse of the crystal's electronic permittivity, and is half way between at 0.4 Å.", "As the Fermi level rises through the gap, the defect's charge goes from +1 to −1. (+1/−1) lies 1.98 eV above the valence-band top and 3.05 eV below the conduction-band bottom. It takes more than one electron at once (negative U), and there the charge 0 lies 0.76 eV higher.", "Counting from the valence-band top, the study from r²SCAN's energies, in HSE06's gap of 4.1 eV, has (+1/−1) at 1.39 eV. That puts (+1/−1) 2.66 eV below HSE06's conduction-band bottom.", "At a charge of −1, it has 7 H at 2.24 to 2.67 Å, where Ca had 9 H at 2.24 to 2.61 Å (of which 2 H are now 2.85 Å away). At a charge of +1, it has 6 H at 2.18 to 2.72 Å, where Ca had 9 H at 2.24 to 2.61 Å (of which 3 H are now 2.72 to 4.15 Å away), and one H atom has moved 1.8 Å away from the defect's site.", "The remaining notes are on the crystal's structure and ground state.", "Only estimates put some other structures of this formula higher, so one may still be lower. They rest partly on a stored DFT result in VASP's r²SCAN, shifted by a fit to the scale of our DFT code's r²SCAN, and partly on a structure that a learned potential relaxed, and DFT didn't."]}, "run_times": {"this_property": ["Our DFT code, r²SCAN DFPT permittivity and Born charges with their ground state (12 atoms, 60 k-points, further k-points of its own for the field's response): 8 s on 16 vCPUs (AMD EPYC).", "Our DFT code, RPA@r²SCAN dielectric matrix at one q-point with its ground state (12 atoms, 4 k-points, 1,270 empty bands, 150 eV screening cutoff): 17 s on 16 vCPUs (AMD EPYC).", "Our DFT code, DD-RSH-CAM single point (12 atoms, 54 k-points): 16 s on 16 vCPUs (AMD EPYC).", "Our DFT code, DD-RSH-CAM's screened stand-in single point with band energies (12 atoms, 54 k-points, bands at 5 k-points): 43 s on 16 vCPUs (AMD EPYC).", "Our DFT code, r²SCAN single point (12 atoms, 60 k-points): 5 s on 4 vCPUs (AMD EPYC).", "Our DFT code, HSE06 single point with band energies (12 atoms, 54 k-points, bands at 5 k-points): 27 s on 16 vCPUs (AMD EPYC).", "Our DFT code, r²SCAN single point with band energies (12 atoms, 160 k-points, bands at 4 k-points): 8 s on 4 vCPUs (AMD EPYC).", "Our DFT code, r²SCAN DFPT Γ-point phonons, permittivity and Born charges with their ground state (12 atoms, 60 k-points, further k-points of its own for the field's response): 12 s on 16 vCPUs (AMD EPYC).", "pydefect, finite-size charge corrections, 38 runs: 2 to 5 s each on 4 vCPUs, summing to 1.8 min.", "Its runs, timed or not, include those on the perfect crystal, and the semilocal search for the defect's structures."]}}